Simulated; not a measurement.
{"formula": "FeIr5", "space_group": "P-62m", "property": "Mössbauer parameters", "of": {"nucleus": "193Ir"}, "method": {"name": "r²SCAN", "program": "dft", "known_error": "These runs use the DFT code's usual PAW data, as the ground state did."}, "notes": ["The hyperfine field rests on the calculated magnetic order, leaves out its orbital and dipolar parts, which can be as large, and isn't given as a value. It has hardly been tested at this nucleus, and may be several times off.", "Spin–orbit coupling is left out, which can move the gradients at and beside Ir. In our tests it moved some heavy elements' by next to nothing, and Bi's in Bi₂Se₃ by over half.", "The gradients are those of the magnetic state, whose order, uneven filling of the orbitals or slight distortion can give a site a gradient or an asymmetry that the structure's symmetry forbids.", "The remaining notes are on the crystal's structure and ground state.", "r²SCAN puts the magnetic metals Cr, Fe and Co too low in energy beside many of their compounds, so one that has been made can seem unstable, most of all where that element is among its competing phases.", "r²SCAN can give a metal moments that are too large, or that the real one lacks, and can choose the wrong order."], "caution": "The crystal's structure or ground state is in some doubt; see the notes after the results.", "structure": {"cell": {"a": 4.71, "c": 4.357}, "sites": [["Fe", "1a", 0, 0, 0], ["Ir", "2c", "1/3", "2/3", 0], ["Ir", "3g", 0.3333, 0, 0.5]], "relaxed_in": "r²SCAN", "starting_structure": "a calculated one from the Alexandria database"}, "values": {"sites": {"Ir1": {"isomer_shift_mm_per_s": 0.16, "quadrupole_splitting_mm_per_s": 0.14, "Vzz_1e21_V_per_m2": 0.91, "asymmetry": 0, "Vzz_axis": "along c", "contact_hyperfine_field_T": null}, "Ir2": {"isomer_shift_mm_per_s": 0.18, "quadrupole_splitting_mm_per_s": 0.52, "Vzz_1e21_V_per_m2": 3.39, "asymmetry": 0.09, "Vzz_axis": "at right angles to c (towards a neighbouring Ir)", "contact_hyperfine_field_T": null}}, "mean_isomer_shift_mm_per_s": 0.17}, "ground_state": {"method": "r²SCAN", "program": "dft", "energy_above_hull_meV_per_atom": 69, "magnetic_order": "antiferromagnetic"}, "notes_on_the_results": {"notes": ["The parameters are for atoms at rest. Velocities are for the γ ray of 73 keV. The splitting has the sign of eQVzz, for the ground level's tabulated quadrupole moment Q of +751 mb (Stone, IAEA, INDC(NDS)-0833, 2021). A site's number counts its element's sites in the structure's order.", "At Ir1 the calculation gives a contact hyperfine field of size 28.1 T.", "At Ir2 the calculation gives a contact hyperfine field of zero.", "By Löwdin's projections in the DFT code, Ir1's d orbitals hold 7.91 electrons, and dxy + dx²−y² − (dxz + dyz)/2 − dz² is +0.15, with z along the axis of Vzz; Ir2's d orbitals hold 7.90 electrons, and dxy + dx²−y² − (dxz + dyz)/2 − dz² is +0.07, with z along the axis of Vzz. These counts move charge from anions to cations, so they compare only between sites with like neighbours, and to about 0.03 electron. A positive imbalance makes Vzz more positive, but uneven p orbitals, which aren't counted, often outweigh it.", "The isomer shift is against Ir metal, from the density at the nucleus by a straight line that is fitted to the measured shifts of 7 sites. So few sites make the known error itself unsure, and five of them are complex ions, which we calculated in salts of our own choice.", "The remaining notes are on the crystal's structure and ground state.", "Another structure of this formula, one from Alexandria in space group Cmmm, lies 47 meV per atom below the crystal."]}, "run_times": {"this_property": ["r²SCAN single point with electric field gradients (12 atoms, 1,568 k-points, spin-polarised): 5.1 min on 4 vCPUs (Intel Xeon).", "r²SCAN single point with electric field gradients on a coarser k-mesh as a check (12 atoms, 726 k-points, spin-polarised): 3.0 min on 4 vCPUs (Intel Xeon).", "r²SCAN single point (12 atoms, 726 k-points, spin-polarised): 27 s on 16 vCPUs (AMD EPYC).", "Together these used 39 vCPU-minutes."]}}